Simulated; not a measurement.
{"formula": "Bi2Se3", "space_group": "R-3m", "property": "sound speeds, the Debye temperature, and rough estimates of the thermal conductivity", "method": {"name": "Christoffel's equation for sound, starting from the crystal as relaxed in PBE+D3", "program": "dft", "run_in": "PBE+D3", "by_quantity": ["Debye temperature, longitudinal speed of sound, transverse speed of sound: PBE+D3, from the elastic constants"], "in_general": "The elastic constants, from strained cells in the ground state's own method, give the speeds and the Debye temperature. Cahill's model gives the conductivity of a glass, and Slack's formula a rough one for the crystal, with no scattering calculated and the anharmonicity guessed from Poisson's ratio. In our test on 51 measured crystals, with r²SCAN's elastic constants, Slack's was typically off by a factor of 2.6, either way. The ground state's own program gives the stresses. Our own scripts fit the elastic constants to them, and apply the published formulas."}, "values": {"longitudinal_sound_speed_of_a_polycrystal_in_km/s": 2.99, "shear_sound_speed_of_a_polycrystal_in_km/s": 1.75, "Debye_mean_of_the_sound_speeds_in_km/s": 1.87, "highest_sound_speed_in_any_direction_in_km/s": 3.59, "lowest_sound_speed_in_any_direction_in_km/s": 1.4, "acoustic_impedance_of_a_polycrystal_in_MRayl": 23.0, "Debye_temperature_from_the_elastic_constants_in_K": 183, "least_lattice_thermal_conductivity_at_300_K_by_Cahill's_model_in_W/(m_K)": 0.38, "lattice_thermal_conductivity_at_300_K_by_Slack's_formula_in_W/(m_K)": 4.2}, "structure": {"cell": {"a": 4.142, "c": 28.552}, "sites": [["Bi", "6c", 0, 0, 0.4007], ["Se", "3a", 0, 0, 0], ["Se", "6c", 0, 0, 0.2109]], "relaxed_in": "PBE+D3", "starting_structure": "a measured one from the Crystallography Open Database"}, "notes_on_the_results": {"notes": ["Sound, from the elastic constants by the DFT code's PBE+D3: in a polycrystal 2.99 km/s lengthwise and 1.75 in shear, from a bulk modulus of 37.4 GPa, a shear modulus of 23.4 GPa and a density of 7.69 g/cm³. Its acoustic impedance is 23.0 MRayl.", "The three waves' speeds in km/s are 3.34, 2.36 and 1.40 along a; 2.36, 1.87 and 1.87 along c. Over all directions they range from 1.40 to 3.59.", "Debye temperature: 183 K, from a mean speed of 1.87 km/s, which is over the single crystal's directions and weights the slowest waves most.", "Cahill's model gives 0.38 W/(m K) at 300 K for the conductivity that its lattice would have as a glass, which is roughly the least that it could have.", "Slack's formula gives 4.2 W/(m K) at 300 K, for 5 atoms in the primitive cell and a Grüneisen parameter of 1.46, which is only guessed from Poisson's ratio, 0.24. No scattering of phonons was calculated."]}, "run_times": {"this_calculation": ["PBE+D3 relaxation in a fixed cell for the elastic constants, 5 runs (5 atoms, 16×16×16 k-mesh): from 33 s (3 steps) to 4.2 min (5 steps) on 16 vCPUs, summing to 9.1 min.", "PBE+D3 single point for the elastic constants (5 atoms, 16×16×16 k-mesh): 49 s on 4 vCPUs (Intel Xeon).", "Together these used 2.5 vCPU-hours."]}}